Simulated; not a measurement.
{"formula": "Li2MnSnBr6", "space_group": "R3", "property": "Mössbauer parameters", "of": {"nucleus": "119Sn"}, "method": {"name": "r²SCAN+rVV10", "program": "dft", "known_error": "In our tests its isomer shifts missed 27 measured ones by 0.12 mm/s on average, and its splittings were typically a quarter off, and too large for tin(II)."}, "notes": ["The parameters are for atoms at rest. Velocities are for the γ ray of 23.87 keV. They are calculated without the U, on the structure and in the magnetic order that r²SCAN+U+rVV10 gave. The splitting has the sign of eQVzz, for the excited level's tabulated quadrupole moment Q of −132 mb (Stone, IAEA, INDC(NDS)-0833, 2021).", "The hyperfine field rests on the calculated magnetic order, leaves out its orbital and dipolar parts, and isn't given as a value. At Sb in Pd₂MnSb it was 15% too large (Phys. Rev. C 13, OSTI 7362589).", "The isomer shift is against CaSnO₃ or SnO₂, from the density at the nucleus by a straight line that is fitted to the measured shifts of 27 sites. How well it ranks similar crystals hasn't been tested.", "Spin–orbit coupling is left out, which can move the gradients at and beside Sn. In our tests it moved some heavy elements' by next to nothing, and Bi's in Bi₂Se₃ by over half.", "The gradients are those of the magnetic state, whose order, uneven filling of the orbitals or slight distortion can give a site a gradient or an asymmetry that the structure's symmetry forbids.", "The remaining notes are on the crystal's structure and ground state.", "In our tests on five chlorides and bromides, the gap in r²SCAN with a U was up to 1.5 eV too narrow.", "With spin–orbit coupling a gap in r²SCAN+U+rVV10 is usually too narrow, so it needn't be nearer the real one than the gap without.", "r²SCAN+U+rVV10 can choose the wrong magnetic order, or give one to a crystal that really has none."], "values": {"sites": {"Sn": {"isomer_shift_mm_per_s": 4.24, "quadrupole_splitting_mm_per_s": -0.1, "Vzz_1e21_V_per_m2": 1.16, "asymmetry": 0.05, "Vzz_axis": "along c", "contact_hyperfine_field_T": null}}}, "structure": {"cell": {"a": 6.914, "c": 19.048}, "sites": [["Li", "3a", 0, 0, 0], ["Li", "3a", 0, 0, 0.4943], ["Mn", "3a", 0, 0, 0.6858], ["Sn", "3a", 0, 0, 0.191], ["Br", "9b", 0.0019, 0.3382, 0.7548], ["Br", "9b", 0.0139, 0.631, 0.2611]], "relaxed_in": "r²SCAN+U+rVV10 (U = 1.7 eV on Mn)", "starting_structure": "a calculated one from the Alexandria database"}, "ground_state": {"method": "r²SCAN+U+rVV10", "program": "dft", "energy_above_hull_meV_per_atom": 40, "magnetic_order": "antiferromagnetic"}, "notes_on_the_results": {"notes": ["At Sn the calculation gives a contact hyperfine field of zero.", "By Löwdin's projections, Sn's valence shell holds 1.95 s and 1.44 p electrons, of which the p orbital along the axis of Vzz holds 0.47 electrons, and the two across it 0.48 each on average. These counts move charge from anions to cations, so they compare only between sites with like neighbours, and to about 0.03 electron. In our tests an imbalance of under 0.2 electron followed the gradient poorly. In a few test crystals an s electron was worth about +3.6 mm/s of shift, and a p electron −0.4."]}, "run_times": {"this_property": ["r²SCAN+rVV10 single point, 2 runs (20 atoms, spin-polarised): 13 s (18 k-points) and 68 s (80 k-points) on 16 vCPUs (Intel Xeon).", "r²SCAN+rVV10 single point with electric field gradients (20 atoms, 80 k-points, spin-polarised): 30 s on 16 vCPUs (AMD EPYC).", "r²SCAN+rVV10 single point (20 atoms, 80 k-points, spin-polarised): 2.1 min on 16 vCPUs (Intel Xeon).", "Together these used 64 vCPU-minutes."]}}